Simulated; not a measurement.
{"formula": "SrMgSi", "space_group": "Pnma", "property": "effective masses", "method": {"name": "r²SCAN without spin–orbit coupling or phonons, as the bare bands' conductivity masses, averaged over each edge's carriers at 300 K", "program": "The DFT code and BoltzTraP2 26.3.1", "known_error": "In our tests against HSE06 with spin–orbit coupling, r²SCAN's mean masses were 8% off for the electrons of 12 semiconductors and 13% off for the holes of nine, which were mostly too light."}, "notes": ["A carrier's mass is the harmonic mean over directions.", "The distance to the next band is the least at one k-point, among the states within 0.1 eV of the edge.", "Coordinates of k are in the reciprocal axes of the conventional cell.", "The remaining notes are on the crystal's structure and ground state.", "A real form can lie above another if it is made at high pressure or temperature. DFT can also misrank two forms, as r²SCAN puts rutile above anatase, and hcp Co above bcc."], "caution": "The crystal's structure or ground state is in some doubt; see the notes after the results.", "values": {"electron_mass_mₑ": 0.31, "electron_masses_by_direction_mₑ": {"along b": 0.13, "along c": 0.9, "along a": 1.0}, "electron_density_of_states_mass_mₑ": 0.61, "effective_density_of_conduction_states_at_300_K_per_cm3": 1.2e+19, "conduction_bottom_at": "Γ", "distance_to_the_next_conduction_band_eV": 0.29, "hole_mass_mₑ": 0.43, "hole_masses_by_direction_mₑ": {"along a": 0.35, "along b": 0.42, "along c": 0.55}, "hole_density_of_states_mass_mₑ": 0.64, "effective_density_of_valence_states_at_300_K_per_cm3": 1.3e+19, "valence_top_at": "near k = (0, 0.06, 0)", "distance_to_the_next_valence_band_eV": 0.0}, "structure": {"cell": {"a": 7.819, "b": 4.595, "c": 8.478}, "sites": [["Sr", "4c", 0.0144, 0.25, 0.184], ["Mg", "4c", 0.1426, 0.25, 0.5644], ["Si", "4c", 0.2822, 0.25, 0.8919]], "relaxed_in": "r²SCAN", "starting_structure": "a calculated one from the Materials Project"}, "ground_state": {"method": "r²SCAN", "program": "dft", "energy_above_hull_meV_per_atom": 12, "magnetic_order": "none"}, "notes_on_the_results": {"notes": ["The remaining notes are on the crystal's structure and ground state.", "The crystal lies 12 meV per atom above another structure of this formula, one built by analogy with a form of BaMgSi, in space group P4/nmm.", "In r²SCAN, a gap as narrow as this crystal's is often half the real one, or less."]}, "run_times": {"this_property": ["r²SCAN single point with band energies, 2 runs (12 atoms, 90 k-points): 9 s (bands at 1 k-point) and 10 s (bands at 40 k-points) on 4 vCPUs (AMD EPYC).", "r²SCAN single point with band energies, 5 runs (12 atoms, 90 k-points): from 12 s to 35 s (both of those: bands at 320 k-points) on 16 vCPUs, summing to 98 s.", "BoltzTraP2, band interpolation and Boltzmann transport (12 atoms, 5 bands, 709 irreducible k-points): 16 s on 4 vCPUs (AMD EPYC).", "Together these used 28 vCPU-minutes."]}}